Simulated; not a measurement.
{"formula": "LiSr2CeTe4", "space_group": "P2/m", "property": "refractive index and optical absorption", "method": {"name": "r²SCAN+rVV10 by independent particles, moved to HSE06's gap, without excitons, local fields, phonons or spin–orbit coupling", "program": "dft", "known_error": "We have no test on magnets, and in our tests on 54 other crystals with direct gaps over 1.2 eV, it missed the refractive index measured below the gap by 3% on average."}, "notes": ["In a magnet one shift for all transitions is crude, and those within an ion's own shell, which colour many such crystals, are missing. If p, d or f levels of Te form a band edge, spin–orbit coupling mixes them, which can brighten a weak or forbidden transition, though not one that parity forbids, and can shrink the spread between polarisations. r²SCAN+rVV10 misplaces the f levels of Ce, so the transitions from or to them are unreliable.", "Spin–orbit coupling, which is left out, splits a partly filled f shell, and may change the gap and this spectrum markedly.", "The onsets share the error of HSE06's gap. We have no test on such magnets, and in our tests on 44 magnetic insulators of 3d metals HSE06 missed the measured gap by 0.7 eV on average.", "The remaining notes are on the crystal's structure and ground state.", "r²SCAN leaves the 4f electron of trivalent Ce at the Fermi level, which can make an insulator a metal. A partly filled 4f shell has several states in r²SCAN, and a calculation can end in one that is up to 0.1 eV per atom above the lowest.", "r²SCAN+rVV10 can choose the wrong magnetic order, or give one to a crystal that really has none."], "caution": "Some of these results are doubtful; see the notes after them.", "structure": {"cell": {"a": 7.889, "b": 4.619, "c": 7.934, "beta": 109.05}, "sites": [["Li", "1a", 0, 0, 0], ["Sr", "1f", 0, 0.5, 0.5], ["Sr", "1g", 0.5, 0, 0.5], ["Ce", "1e", 0.5, 0.5, 0], ["Te", "2m", 0.25, 0, 0.7648], ["Te", "2n", 0.2448, 0.5, 0.2349]], "relaxed_in": "r²SCAN+rVV10", "starting_structure": "a calculated one from the Alexandria database"}, "values": {"refractive_index_at_long_wavelengths": 2.44, "electronic_permittivity": 5.95, "refractive_index_at_589_nm": 2.65, "refractive_index_at_589_nm_by_polarisation": {"at 49° from a": 2.6, "along b": 2.64, "at 30° from c": 2.7}, "birefringence_at_long_wavelengths": 0.074, "birefringence_at_589_nm": 0.104, "abbe_number": null, "onset_of_direct_absorption_at_1_per_μm_eV": 2.55, "onset_above_band_gap_eV": 0.93, "onset_of_direct_absorption_at_10_per_μm_eV": 3.19, "direct_absorption_at_589_nm_per_μm": 0.12, "efficiency_of_an_ideal_solar_cell_0.5_μm_thick_by_direct_absorption_percent": 8.9}, "ground_state": {"method": "r²SCAN+rVV10", "program": "dft", "energy_above_hull_meV_per_atom": 39, "magnetic_order": "antiferromagnetic", "kind_of_order_is_decided_in_this_method": false}, "notes_on_the_results": {"notes": ["Every transition is moved up by 0.79 eV, which makes the least direct gap 1.63 eV, as in HSE06. That is also its band gap.", "The transition across r²SCAN+rVV10's least direct gap is forbidden or nearly so: its Kane energy 2|p|²/m is under 0.01 eV. The first transition at that point whose mean Kane energy is 1 eV or more lies 1.55 eV higher.", "Direct absorption that is under 1 per μm, but can still matter in a thick piece, begins at the least direct gap of 1.63 eV.", "Some polarisation reaches 1 per μm at 2.52 eV, and at 2.64 eV all of them do, a spread of 0.11 eV. The first polarisation lies along b and the last nearly perpendicular to the bc plane, 90° apart.", "Up to 9 eV, the mean ε₂, smoothed by 0.1 eV, has peaks of 6.9 at 4.0 eV and 10 at 6.1 eV.", "Light of 589 nm lies above the direct gap, so the index there is the real part of a complex one, which we haven't tested and which can change fast with the wavelength. The mean index rises by 0.2239 from 656 to 486 nm, for an Abbe number of 7.4, which doesn't count, since the crystal absorbs at or near those wavelengths.", "Sunlight (AM1.5G) offers 24.7 mA/cm² above the band gap of 1.63 eV, of which a film 500 nm thick on a mirror, with no reflection at its front, absorbs 7.5. With only the radiative loss of a perfect absorber with that gap, a film's efficiency would be 8.9%.", "The remaining notes are on the crystal's structure and ground state.", "The magnetic order is undecided, since the lowest states are too close to rank with confidence.", "Beside the open 4f shell of trivalent Ce, the gap in r²SCAN+rVV10 usually opens at the 4f levels, and one of this size was typically a third of HSE06's in our tests."]}, "run_times": {"this_property": ["HSE06 single point with band energies (16 atoms, 20 k-points, bands at 7 k-points, spin-polarised): 8.5 min on 32 vCPUs (Intel Xeon).", "r²SCAN+rVV10 single point with independent-particle optics, 2 runs (16 atoms, 72 k-points, spin-polarised): 67 s (1 k-point for the optics, 71 empty bands) and 95 min (138 empty bands, k·p interpolation between the k-points) on 16 vCPUs.", "Together these used 30 vCPU-hours."]}}